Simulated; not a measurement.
{"formula": "BiCmTe3", "space_group": "R3m", "property": "refractive index and optical absorption", "method": {"name": "r²SCAN+rVV10 by independent particles, moved to HSE06's gap, without excitons, local fields, phonons or spin–orbit coupling", "program": "dft", "known_error": "In our test on PbTe, whose gap spin–orbit coupling nearly closes, this method falsely made it a solar cell of 28% efficiency."}, "notes": ["Spin–orbit coupling, which is left out, may change the gap and this spectrum.", "The onsets share the error of HSE06's gap. We have no test on such magnets, and in our tests on four magnetic dioxides of actinides HSE06 missed the measured gap by 0.3 eV on average.", "Coordinates of k are in the reciprocal axes of the conventional cell.", "The remaining notes are on the crystal's structure and ground state.", "Nearly all the compounds of Cm from which the hull is built are copies of like elements' compounds, so a missing competing phase is likelier than usual.", "Without spin–orbit coupling, the gap in r²SCAN+rVV10 of a compound of Pb, Bi or Po can be far wider than the real one, as it is in PbTe and Bi₂Te₃.", "With spin–orbit coupling a gap in r²SCAN+rVV10 is usually too narrow, so it needn't be nearer the real one than the gap without.", "r²SCAN+rVV10 can choose the wrong magnetic order, or give one to a crystal that really has none."], "caution": "Some of these results are doubtful; see the notes after them.", "structure": {"cell": {"a": 4.405, "c": 31.555}, "sites": [["Bi", "3a", 0, 0, 0], ["Cm", "3a", 0, 0, 0.2025], ["Te", "3a", 0, 0, 0.3861], ["Te", "3a", 0, 0, 0.5984], ["Te", "3a", 0, 0, 0.8165]], "relaxed_in": "r²SCAN+rVV10", "starting_structure": "a guess, made by putting other elements into another crystal's structure, with its cell estimated from like compounds, by learned potentials and a fit to DFT's volumes"}, "values": {"refractive_index_at_long_wavelengths": 3.77, "electronic_permittivity": 14.2, "refractive_index_at_589_nm": 4.83, "refractive_index_at_589_nm_by_polarisation": {"across c": 4.88, "along c": 4.73}, "birefringence_at_long_wavelengths": 0.239, "birefringence_at_589_nm": 0.152, "abbe_number": null, "onset_of_direct_absorption_at_1_per_μm_eV": 1.38, "onset_above_band_gap_eV": 0.04, "onset_of_direct_absorption_at_10_per_μm_eV": 1.65, "direct_absorption_at_589_nm_per_μm": 36, "efficiency_of_an_ideal_solar_cell_0.5_μm_thick_by_direct_absorption_percent": 32.4}, "ground_state": {"method": "r²SCAN+rVV10", "program": "dft", "energy_above_hull_meV_per_atom": 42, "magnetic_order": "ferromagnetic", "kind_of_order_is_decided_in_this_method": false}, "notes_on_the_results": {"notes": ["Spin–orbit coupling takes much of r²SCAN+rVV10's gap, so this spectrum, which lacks it, may be far from the real one.", "Every transition is moved up by 0.16 eV, which makes the least direct gap 1.34 eV, as in HSE06. That is also its band gap.", "The transition across r²SCAN+rVV10's least direct gap, at the zone-boundary point k = (0, 0, 1.5), is weak: its Kane energy 2|p|²/m is 0.93 eV, as a mean over polarisations (0.00 across c and 2.8 along c). The first transition at that point whose mean Kane energy is 1 eV or more lies 0.03 eV higher.", "Up to 8 eV, the mean ε₂, smoothed by 0.1 eV, has a peak of 23 at 3.2 eV.", "Light of 589 nm lies above the direct gap, so the index there is the real part of a complex one, which we haven't tested and which can change fast with the wavelength. The mean index doesn't rise from 656 nm to 486, where it is 4.81 and 4.52, so it has no Abbe number.", "Sunlight (AM1.5G) offers 35.0 mA/cm² above the band gap of 1.34 eV, of which a film 500 nm thick on a mirror, with no reflection at its front, absorbs 33.7. With only the radiative loss of a perfect absorber with that gap, a film's efficiency would be 32.4%.", "In a magnet one shift for all transitions is crude, and those within an ion's own shell, which colour many such crystals, are missing. Local fields would lower the index and the absorption most for light polarised perpendicular to its layers. In our tests on four layered semiconductors, that index less the one within the layers was 0.2 to 0.6 too high, so a large birefringence may be half the real one, and a small one many times too small or of the wrong sign. With Bi and Cm, spin–orbit coupling could lower the edge by anything from almost nothing to about 1.2 eV, and no value from this spectrum is corrected for that. If p, d or f levels of Bi, Cm and Te form a band edge, spin–orbit coupling mixes them, which can brighten a weak or forbidden transition, though not one that parity forbids. r²SCAN+rVV10 misplaces the f levels of Cm, so the transitions from or to them are unreliable.", "The remaining notes are on the crystal's structure and ground state.", "The magnetic order is undecided, since the lowest states are too close to rank with confidence.", "The gap depends on the order: in r²SCAN+rVV10 and on the same k-points, another state, with opposed spins and no net moment, has a gap that is 0.08 eV wider."]}, "run_times": {"this_property": ["HSE06 single point with band energies (5 atoms, 49 k-points, bands at 4 k-points, spin-polarised): 99 s on 16 vCPUs (Intel Xeon).", "PBEsol+U single point (5 atoms, 16 k-points, spin-polarised): 3 s on 4 vCPUs (AMD EPYC).", "HSE06 single point (5 atoms, 49 k-points, spin-polarised): 44 s on 16 vCPUs (Intel Xeon).", "r²SCAN+rVV10 single point with independent-particle optics, 2 runs (5 atoms, 338 k-points, spin-polarised): 75 s (1 k-point for the optics, 22 empty bands) and 29 min (43 empty bands, k·p interpolation between the k-points) on 4 vCPUs (AMD EPYC).", "Together these used 2.7 vCPU-hours."]}}